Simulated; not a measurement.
{"formula": "SnPO3F", "space_group": "P2_1/c", "property": "point defect", "of": {"defect": "interstitial F"}, "method": {"name": "r²SCAN+rVV10 supercell at one k-point, searched from several starting structures in PBEsol, corrected for its size, and set against HSE06's band edges", "program": "VASP 6.6.1, with our DFT code for the band edges and the permittivity, and pydefect 0.10.1 for the correction", "known_error": "This sort of defect wasn't checked systematically, but donors' levels deeper than 0.1 eV were 0.4 eV from measured ones on average, and anion vacancies' 0.6 eV; formation energies were 0.5 eV off for Schottky and Frenkel pairs, nearly all in halides, and a like calculation of neutral oxygen vacancies was 0.8 eV off."}, "notes": ["Charges from +1 to −1 were calculated, in a supercell of 96 atoms whose images lie 10.3 Å apart. There, at one mean-value k-point, away from Γ, VASP relaxed nine defect structures with PBEsol, and then, with r²SCAN+rVV10, the best at each charge that the defect held. A relaxation stops, often at its first step in the second functional, once it is predicted to gain under 4 meV more in the first or 8 meV in the second, and that gain is counted. One that runs out of steps may have up to 50 meV left. The size correction (after Kumagai and Oba) uses a static permittivity of 7.8 to 8.9 by axis.", "The remaining notes are on the crystal's structure and ground state.", "The gap in r²SCAN+rVV10 is typically 20 to 30% too narrow, by our tests."], "structure": {"cell": {"a": 4.623, "b": 12.443, "c": 6.099, "beta": 98.1}, "sites": [["Sn", "4e", 0.0289, 0.1249, 0.2655], ["P", "4e", 0.4029, 0.6483, 0.8419], ["O", "4e", 0.2132, 0.7302, 0.7071], ["O", "4e", 0.2401, 0.5752, 0.9829], ["O", "4e", 0.3138, 0.1948, 0.5387], ["F", "4e", 0.4998, 0.5718, 0.6614]], "relaxed_in": "r²SCAN+rVV10", "starting_structure": "a calculated one from the Materials Project"}, "values": {"host_band_gap_eV": 4.45, "stable_charges": [1, -1], "transition_levels": [{"charges": "+1/-1", "above_valence_band_eV": 1.62, "below_conduction_band_eV": 2.84}], "formation_energy_with_fermi_level_at_valence_band_top_eV": {"+1": -0.19, "0": 1.89, "-1": 3.04}, "formation_energy_with_fermi_level_in_mid_gap_eV": 0.82, "growth_for_these_energies": {"favours_the_defect": "most", "chemical_potentials_from_elements_at_0_K_eV": {"F": -3.42}, "in_equilibrium_with": ["solid SnP₂O₆F₂ from OQMD", "solid SnF₂ from the Materials Project"]}, "opposite_growth": {"chemical_potentials_from_elements_at_0_K_eV": {"F": -3.75}, "in_equilibrium_with": ["elemental Sn", "solid SnP₂ (structure by analogy)", "solid Sn₂P₂O₇ from the Materials Project"], "adds_to_formation_energy_eV": 0.33}, "capture_of_a_carrier": {"charge_before": 0, "captures": "electron", "zero_phonon_line_eV": 3.3, "relaxation_energy_eV": 2.02, "mean_phonon_energy_meV": null, "huang_rhys_factor": null, "classical_barrier_to_nonradiative_capture_eV": null, "emission_peak_if_radiative_eV": 1.28, "emission_width_at_300_K_eV": 0.87}}, "ground_state": {"method": "r²SCAN+rVV10", "program": "our DFT code", "energy_above_hull_meV_per_atom": 0, "magnetic_order": "none"}, "notes_on_the_results": {"notes": ["Aligned by the mean electrostatic potential, HSE06's valence-band top lies 0.41 eV below r²SCAN+rVV10's, and its conduction-band bottom 0.37 eV above r²SCAN+rVV10's, whose gap is 3.67 eV with the supercell's settings. These values leave out spin–orbit coupling, which narrows the ground state's gap by 0.02 eV. Unless it is said below, a deep level stays put while those edges move, so its depth changes by that edge's shift.", "The level (+1/−1) takes more than one electron at once (negative U), and there the charge 0 lies 0.46 eV higher.", "At a charge of −1, it has 2 Sn at 2.15 to 2.21 Å, 2 F at 2.44 to 2.55 Å and 2 O at 2.60 Å. At a charge of +1, it has 1 Sn at 1.91 Å.", "From its element at 0 K, whatever else that would form, it costs 3.42 eV less.", "At a charge of 0 the defect can capture an electron from the conduction-band bottom, which frees 3.30 eV. The atoms then rearrange, by 38.2 amu^½ Å in mass-weighted distance, and give 2.02 eV to phonons, so the emission peaks at 1.28 eV. Of that relaxation, 0.36 eV is the correction for the cell's size, mostly for the ions' polarisation beyond it. The motion and its forces are only those within the cell. An atom moves by 1.5 Å or more, so that distance is too long if a like site lies nearer. By the forces that set off that motion, the phonons' mean energy is 51 meV, and so the Huang–Rhys factor is 39. That makes the band 0.76 eV wide at half its height in the cold, and 0.87 eV at 300 K. The two states' parabolas cross 0.20 eV up, which is the classical barrier to capture without light. Any error in HSE06's gap passes into these energies. This capture is at the level (0/−1), 1.16 eV above the valence-band top and 3.30 eV below the conduction-band bottom. That isn't among the levels above, since the state at a charge of 0 misses being stable by 0.46 eV where it comes nearest. In that state, with one unpaired electron and 65% of the atoms' spin on one Sn and one F, it has 1 Sn at 2.02 Å. One pair of parabolas doesn't describe so long a move, so the phonons' energy, the Huang–Rhys factor and the barrier can't be trusted. The electron is taken from its band's edge, though by this method it first traps itself in this crystal, by 0.50 eV, which would lower the zero-phonon line by as much. In our tests in GaN, this method's emission peaks were 0.15 to 0.9 eV too low.", "F₂ and O₂ are taken as no richer than at 1000 K and 1 bar, and all else is at 0 K. With the Fermi level less than 0.19 eV above the valence-band top, or less than 1.41 eV below the conduction-band bottom, its energy is below zero, so it would form until it had pushed the Fermi level back.", "Each charge's spin was chosen at a k-point that splits degenerate levels, and in PBEsol unless another came close there, so a higher one may be the true one. Only its likeliest places were calculated, so a lower one may have been missed. Only the nearest neighbours are listed, so longer bonds may be left out. HSE06 often makes so wide a gap too narrow, by a few tenths of an eV or, in the widest, by over 2 eV, so levels may lie further from one edge or both than is given, and one just inside the true gap may be missed. The edges' error also passes into the formation energies of charged states, and of those with a shallow or localised carrier."]}, "run_times": {"this_property": ["Our DFT code, r²SCAN single point (24 atoms, 24 k-points): 14 s on 4 vCPUs (AMD EPYC).", "Our DFT code, r²SCAN single point (24 atoms, 112 k-points): 11 s on 16 vCPUs (AMD EPYC).", "Our DFT code, r²SCAN single point with band energies, 3 runs (24 atoms): from 7 s (24 k-points, bands at 24 k-points) to 13 s (56 k-points, bands at 4 k-points) on 16 vCPUs (AMD EPYC), summing to 33 s.", "Our DFT code, HSE06 single point with band energies (24 atoms, 18 k-points, bands at 1 k-point): 2.1 min on 16 vCPUs (AMD EPYC).", "Our DFT code, r²SCAN DFPT Γ-point phonons, permittivity and Born charges with their ground state (24 atoms, 24 k-points, further k-points of its own for the field's response): 65 s on 16 vCPUs (AMD EPYC).", "pydefect, finite-size charge corrections, 13 runs: 2 to 4 s each on 4 vCPUs (AMD EPYC), summing to 37 s.", "Its runs, timed or not, include those on the perfect crystal, and any on an element, but not those behind its hull of competing phases."]}}